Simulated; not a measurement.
{"formula": "Bi2Te3", "space_group": "R-3m", "property": "point defect", "of": {"defect": "interstitial Bi"}, "method": {"name": "r²SCAN+rVV10 supercell at one k-point, searched from several starting structures in PBEsol, corrected for its size, and set against HSE06's band edges, with the energies of the states that are stable or nearly so from a larger supercell of 95 atoms", "program": "VASP 6.6.1, with our DFT code for the band edges and the permittivity, and pydefect 0.10.1 for the correction", "known_error": "This sort of defect wasn't checked systematically, but donors' levels deeper than 0.1 eV were 0.4 eV from measured ones on average, and anion vacancies' 0.6 eV; formation energies were 0.5 eV off for Schottky and Frenkel pairs, nearly all in halides, and a like calculation of neutral oxygen vacancies was 0.8 eV off; those tests had no larger supercell."}, "notes": ["Charges from +3 to +1 were calculated, in a supercell of 50 atoms whose images lie 11.6 Å apart. There, at one mean-value k-point, away from Γ, VASP relaxed 18 defect structures with PBEsol, and then, with r²SCAN+rVV10, the best at each charge that the defect held. A relaxation stops, often at its first step in the second functional, once it is predicted to gain under 4 meV more in the first or 8 meV in the second, and that gain is counted. One that runs out of steps may have up to 50 meV left. The size correction (after Kumagai and Oba) uses a static permittivity of 23 to 101 by axis.", "Only its likeliest places were calculated, so a lower one may have been missed. Only the nearest neighbours are listed, so longer bonds may be left out.", "The remaining notes are on the crystal's structure and ground state.", "The ground state's two gaps alone don't show whether spin–orbit coupling has inverted the bands.", "Without spin–orbit coupling, the gap in r²SCAN+rVV10 of a compound of Pb, Bi or Po can be far wider than the real one, as it is in PbTe and Bi₂Te₃.", "With spin–orbit coupling a gap in r²SCAN+rVV10 is usually too narrow, unless the bands are inverted, so it needn't be nearer the real one than the gap without."], "caution": "Some of these results are doubtful; see the notes after them.", "structure": {"cell": {"a": 4.393, "c": 31.468}, "sites": [["Bi", "6c", 0, 0, 0.3982], ["Te", "3a", 0, 0, 0], ["Te", "6c", 0, 0, 0.2141]], "relaxed_in": "r²SCAN+rVV10", "starting_structure": "a measured one from the Crystallography Open Database"}, "values": {"host_band_gap_eV": 0.85, "stable_charges": [3, 1], "further_charges_may_be_stable": true, "transition_levels": [{"charges": "+3/+1", "above_valence_band_eV": 0.74, "below_conduction_band_eV": 0.12}], "formation_energy_with_fermi_level_at_valence_band_top_eV": {"+3": -0.19, "+1": 1.28}, "formation_energy_with_fermi_level_in_mid_gap_eV": 1.09, "growth_for_these_energies": {"favours_the_defect": "most", "chemical_potentials_from_elements_at_0_K_eV": {"Bi": -0.03}, "in_equilibrium_with": ["solid Bi₄Te₃ from the Materials Project"]}, "opposite_growth": {"chemical_potentials_from_elements_at_0_K_eV": {"Bi": -0.68}, "in_equilibrium_with": ["elemental Te"], "adds_to_formation_energy_eV": 0.65}}, "ground_state": {"method": "r²SCAN+rVV10", "program": "our DFT code", "energy_above_hull_meV_per_atom": 0, "magnetic_order": "none"}, "notes_on_the_results": {"notes": ["Aligned by the mean electrostatic potential, HSE06's valence-band top lies 0.15 eV below r²SCAN+rVV10's, and its conduction-band bottom 0.02 eV above r²SCAN+rVV10's, whose gap is 0.68 eV with the supercell's settings. These values leave out spin–orbit coupling, which narrows the ground state's gap by 0.63 eV. Unless it is said below, a deep level stays put while those edges move, so its depth changes by that edge's shift.", "With r²SCAN+rVV10, VASP also relaxed the states that are stable or nearly so in a larger supercell, of 95 atoms whose images lie 15.2 Å apart, and corrected them likewise. That changed their energies by +0.26 eV at +3 and +0.03 eV at +1. The results include those changes, while the structures and any other state's energy are the first cell's. Counting from the valence-band top, the first cell alone gave (+3/+2) shallow, under 0.01 eV from the conduction-band bottom by a hydrogen-like model; (+2/+1) shallow, under 0.01 eV from the conduction-band bottom by a hydrogen-like model; (+1/0) shallow, under 0.01 eV from the conduction-band bottom by a hydrogen-like model. Not all of that is settled. A still larger cell might move the formation energy by up to as much again, either way.", "The level (+3/+1) takes more than one electron at once (negative U), and there the charge +2 lies 0.11 eV higher by a hydrogen-like estimate.", "At a charge of +3, it has 6 Te at 3.07 Å and 2 Bi at 3.58 Å. At a charge of +1, it has 5 Te at 2.91 to 3.24 Å and 1 Bi at 3.02 Å, and one Te atom has moved 0.9 Å away from it.", "From its element at 0 K, whatever else that would form, it costs 0.03 eV less.", "No run was made at a negative charge, since the search stops where PBEsol shows no level of the defect's own for more electrons, so such a state isn't ruled out.", "No charge more negative than +1 was calculated. The defect may rearrange again to take more carriers, so which of those are stable isn't known.", "These numbers aren't settled, and are only for information. With the Fermi level at the valence-band top, the formation energy came out at 2.14 eV at a charge of 0. Counted from the valence-band top, the runs put the level (+1/0) at 0.85 eV.", "With the Fermi level less than 0.06 eV above the valence-band top its energy is below zero, so it would form until it had pushed the Fermi level back.", "The remaining notes are on the crystal's structure and ground state.", "Learned potentials relaxed some other structures of this formula and put them higher, and DFT didn't calculate them, so one may still be lower."]}, "run_times": {"this_property": ["Our DFT code, r²SCAN single point, 2 runs (5 atoms): 4 s (64 k-points) and 5 s (338 k-points) on 4 vCPUs (AMD EPYC).", "Our DFT code, r²SCAN single point with band energies, 3 runs (5 atoms): from 5 s (144 k-points, bands at 23 k-points) to 10 s (144 k-points, bands at 94 k-points) on 4 vCPUs (AMD EPYC), summing to 21 s.", "Our DFT code, HSE06 single point with band energies (5 atoms, 100 k-points, bands at 6 k-points): 66 s on 16 vCPUs (AMD EPYC).", "Our DFT code, r²SCAN DFPT Γ-point phonons, permittivity and Born charges with their ground state (5 atoms, 338 k-points, 3,136-point k-mesh for the density and further k-points of its own for the field's response): 84 s on 16 vCPUs (AMD EPYC).", "pydefect, finite-size charge corrections, 22 runs: 2 to 3 s each on 4 vCPUs, summing to 51 s.", "Its runs, timed or not, include those on the perfect crystal, and any on an element, but not those behind its hull of competing phases."]}}